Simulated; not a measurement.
{"formula": "TeO3", "space_group": "Pnna", "property": "band gap", "method": {"name": "HSE06, without phonons or spin–orbit coupling, but for the values that name the coupling", "program": "dft", "known_error": "In our tests on 150 semiconductors to which it gave 1 to 4 eV, HSE06 missed the measured gap by 0.3 eV on average, and was up to about 1 eV too narrow in ionic ones."}, "notes": ["The change that spin–orbit coupling makes to the gap is from HSE06 made self-consistent with it."], "structure": {"cell": {"a": 5.141, "b": 4.819, "c": 8.363}, "sites": [["Te", "4c", 0.25, 0, 0.0925], ["O", "4d", 0.1136, 0.25, 0.25], ["O", "8e", 0.065, 0.2133, 0.9266]], "relaxed_in": "r²SCAN", "starting_structure": "a calculated one from the Alexandria database"}, "values": {"band_gap_eV": 3.31, "gap_type": "direct", "valence_top_at": "Γ", "conduction_bottom_at": "Γ", "least_direct_gap_eV": 3.31, "band_gap_with_spin_orbit_eV": 3.31, "least_direct_gap_with_spin_orbit_eV": 3.31}, "measured": ["Measured on TeO3 (VF3-type rhombohedral (phase I, beta-TeO3), R-3c): band gap 3.25 eV (powder).", "Measured on TeO3 (R-3c): optical gap 3.1 eV (at an unstated temperature, by diffuse reflectance)."], "ground_state": {"method": "r²SCAN", "program": "dft", "energy_above_hull_meV_per_atom": 42, "band_gap_eV": 2.2, "band_gap_with_spin_orbit_eV": 2.21, "magnetic_order": "none"}, "notes_on_the_results": {"notes": ["The remaining notes are on the crystal's structure and ground state.", "The crystal lies 42 meV per atom above another structure of this formula, a measured one (COD 7035629) in space group R-3c."]}, "run_times": {"this_property": ["HSE06 single point with band energies (16 atoms, 75 k-points, bands at 7 k-points): 27 s on 16 vCPUs (AMD EPYC).", "HSE06 single point (16 atoms, 18 k-points): 9 s on 16 vCPUs (AMD EPYC).", "HSE06+SOC single point (16 atoms, 18 k-points): 38 s on 16 vCPUs (AMD EPYC).", "Together these used 20 vCPU-minutes."]}}